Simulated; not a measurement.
{"formula": "SrB2S4", "space_group": "P2_1/c", "property": "Bader charges", "method": {"name": "r²SCAN, with Bader's analysis of the density", "program": "our DFT code", "known_error": "In our tests on over 100 crystals, our DFT code's and VASP's mean charges of an element differed by 0.01 e in the median, and by about 0.3 e at most, in perchlorates, where our DFT code's match a calculation with all the electrons."}, "notes": ["A Bader charge is not an oxidation state: in a salt it's usually smaller, and in an alloy it also counts how the atoms share the space.", "Our own script averages the atoms' charges, and gives any maximum of the density on a bond between two like atoms of a non-metal or metalloid to those atoms.", "The remaining notes are on the crystal's structure and ground state.", "The gap in r²SCAN is typically 20 to 30% too narrow, by our tests."], "structure": {"cell": {"a": 6.513, "b": 14.203, "c": 6.12, "beta": 109.98}, "sites": [["Sr", "4e", 0.1894, 0.1034, 0.3044], ["B", "4e", 0.2706, 0.7278, 0.8203], ["B", "4e", 0.4653, 0.5839, 0.5689], ["S", "4e", 0.0855, 0.7389, 0.0064], ["S", "4e", 0.2674, 0.0077, 0.8564], ["S", "4e", 0.3703, 0.5997, 0.83], ["S", "4e", 0.4728, 0.1958, 0.0608]], "relaxed_in": "r²SCAN", "starting_structure": "a measured one from the Crystallography Open Database"}, "values": {"mean_charges_e": {"Sr": 1.59, "B": 1.65, "S": -1.22}, "mean_basin_volumes_Å3": {"Sr": 19.4, "B": 3.6, "S": 26.6}}, "ground_state": {"method": "r²SCAN", "program": "our DFT code", "energy_above_hull_meV_per_atom": 0, "magnetic_order": "none"}, "run_times": {"this_property": ["Our DFT code, r²SCAN single point with Bader charges (28 atoms, 80 k-points): 16 s on 16 vCPUs (AMD EPYC)."]}}